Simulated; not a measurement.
{"formula": "PdPt3Zn", "space_group": "P2_1/m", "property": "relaxed structure and formation energy", "method": {"name": "r²SCAN", "program": "dft", "known_error": "On alloys and other crystals with few anions or none in our tests, it missed measured formation enthalpies by 0.05 eV per atom and volumes by 1.5% on average. Its competing phases and elements may have used any of our builds. Put on one zero, their energies agreed within 0.13 meV per atom in nine of ten, but about one magnetic run in fifty ended in another state."}, "notes": ["A learned potential took the relaxation's first steps, and DFT finished it. No distortion of lower symmetry was looked for, except any that an order of spins or orbitals brings, so the crystal may be unstable against one.", "The values with spin–orbit coupling rest on a further run, with no atom moved. All the others leave it out.", "The hull is built from a list of measured and predicted phases of these elements, in the same method. Most of those were relaxed by a learned potential and then loosely by DFT, which in a few left the potential's cell as it was.", "In our tests the cohesive energies of 22 transition metals missed by 0.4 eV per atom on average, and a compound carries its elements' errors in proportion.", "The states at the Fermi level are averaged over about 0.1 eV.", "A label such as Pt1 counts that element's sites, in the structure's order.", "The formation energy is relative to fcc Pd (ferromagnetic in r²SCAN, unlike the real metal; the moments lower that metal by about 10 meV per Pd atom), fcc Pt and hcp Zn.", "Our list of phases has no other structure of this formula, so none was compared."], "structure": {"cell": {"a": 4.748, "b": 4.585, "c": 7.214, "beta": 107.83}, "sites": [["Pd", "2e", 0.2384, 0.25, 0.2921], ["Pt", "2e", 0.4266, 0.25, 0.7014], ["Pt", "2e", 0.6481, 0.25, 0.0887], ["Pt", "2e", 0.8305, 0.25, 0.49], ["Zn", "2e", 0.0284, 0.25, 0.8863]], "relaxed_in": "r²SCAN", "before_relaxation": {"source": "a calculated one from the Alexandria database", "space_group": "P2_1/m", "cell": {"a": 4.782, "b": 4.624, "c": 7.308, "beta": 108.13}, "sites": [["Pd", "2e", 0.2323, 0.25, 0.293], ["Pt", "2e", 0.4245, 0.25, 0.7023], ["Pt", "2e", 0.6374, 0.25, 0.0912], ["Pt", "2e", 0.828, 0.25, 0.4924], ["Zn", "2e", 0.0252, 0.25, 0.8886]]}}, "values": {"formation_energy_eV_per_atom": -0.214, "energy_above_hull_meV_per_atom": 100, "cohesive_energy_eV_per_atom": 4.74, "band_gap_eV": 0.0, "states_at_fermi_level_per_eV_per_atom": 1.12, "unenhanced_sommerfeld_coefficient_mJ_per_K2_per_mol_of_atoms": 2.64, "density_g_per_cm3": 16.82, "volume_Å3_per_atom": 14.95, "magnetic_order": "none", "formation_energy_with_spin_orbit_eV_per_atom": -0.207, "band_gap_with_spin_orbit_eV": 0.0, "states_at_fermi_level_with_spin_orbit_per_eV_per_atom": 1.01, "dimensions_of_bonding": 3, "is_polar": false, "nearest_neighbours_Å": {"Pt–Zn": 2.63, "Pd–Pt": 2.74}, "neighbours": {"Pd": "9 Pt at 2.74 to 2.85 Å and 3 Zn (2 at 2.74 and 1 at 2.79 Å) [anticuboctahedron]", "Pt1": "2 Zn at 2.63 and 2.76 Å, 7 Pt at 2.67 to 2.83 Å and 3 Pd (2 at 2.78 and 1 at 2.81 Å) [anticuboctahedron]", "Pt2": "4 Zn (1 at 2.65, 2 at 2.73 and 1 at 2.86 Å), 6 Pt at 2.67 to 2.83 Å and 2 Pd at 2.74 and 2.77 Å [anticuboctahedron]", "Pt3": "1 Zn at 2.72 Å, 4 Pd (2 at 2.74 and 2 at 2.85 Å) and 7 Pt at 2.76 to 2.79 Å [anticuboctahedron]", "Zn": "7 Pt at 2.63 to 2.86 Å, 3 Pd (2 at 2.74 and 1 at 2.79 Å) and 2 Zn at 2.88 Å [anticuboctahedron]"}, "shortest_distances_of_other_pairs_Å": {"Pd–Pd": 3.98}, "lowest_mixture_of_other_formulas": [{"formula": "PdPt9Zn2", "space_group": "P4/mmm", "share_of_atoms": 0.8, "formation_energy_eV_per_atom": -0.273, "structure_is_from": "Alexandria"}, {"formula": "Pd2Zn", "space_group": "Pnma", "share_of_atoms": 0.2, "formation_energy_eV_per_atom": -0.48, "structure_is_from": "the Materials Project"}], "energy_above_that_mixture_meV_per_atom": 100}, "notes_on_the_results": {"notes": ["No lower state came from starting with parallel or opposed spins."]}, "run_times": {"relaxation_and_ground_state": ["The learned potential PET-MAD, first guess at the structure, which DFT may not use (10 atoms): 18 s on 4 vCPUs (AMD EPYC).", "r²SCAN single point, 3 runs (10 atoms): from 21 s (75 k-points, spin-polarised) to 25 s (216 k-points, light settings) on 4 vCPUs (Intel Xeon), summing to 69 s.", "r²SCAN single point, 17 runs: from 9 s to 24 s (both of those: 10 atoms, 216 k-points, spin-polarised, light settings) on 16 vCPUs, summing to 4.3 min.", "r²SCAN relaxation, 2 runs (10 atoms): 8 s (280 k-points, 6 steps) and 18 s (616 k-points, 5 steps) on 16 vCPUs (AMD EPYC).", "r²SCAN single point with band energies (10 atoms, 288 k-points, bands at 420 k-points): 16 s on 16 vCPUs (AMD EPYC).", "r²SCAN single point with density of states (10 atoms, 120 k-points, 960-point k-mesh for the density of states): 19 s on 16 vCPUs (Intel Xeon).", "r²SCAN+SOC single point with density of states (10 atoms, 120 k-points, 960-point k-mesh for the density of states): 38 s on 16 vCPUs (Intel Xeon).", "Together these used 1.7 vCPU-hours."]}}